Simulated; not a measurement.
{"formula": "YMgZr", "space_group": "Pmmn", "property": "relaxed structure and formation energy", "method": {"name": "r²SCAN", "program": "dft", "known_error": "On alloys and other crystals with few anions or none in our tests, it missed measured formation enthalpies by 0.05 eV per atom and volumes by 1.5% on average. Its competing phases and elements may have used any of our builds. Put on one zero, their energies agreed within 0.13 meV per atom in nine of ten, but about one magnetic run in fifty ended in another state."}, "notes": ["A learned potential took the relaxation's first steps, and DFT finished it. No distortion of lower symmetry was looked for, except any that an order of spins or orbitals brings, so the crystal may be unstable against one.", "The hull is built from a list of measured and predicted phases of these elements, in the same method. Most of those were relaxed by a learned potential and then loosely by DFT, which in a few left the potential's cell as it was.", "In our tests the cohesive energies of 22 transition metals missed by 0.4 eV per atom on average, and a compound carries its elements' errors in proportion.", "The states at the Fermi level are averaged over about 0.1 eV.", "The formation energy is relative to hcp Y (ferromagnetic in r²SCAN, unlike the real metal; the moments lower that metal by about 40 meV per Y atom), hcp Mg and ω-Zr (lower in r²SCAN than its usual form).", "Our list of phases has no other structure of this formula, so none was compared."], "structure": {"origin_choice": 2, "cell": {"a": 3.492, "b": 4.338, "c": 10.466}, "sites": [["Y", "2a", 0.25, 0.25, 0.2457], ["Mg", "2a", 0.25, 0.25, 0.5752], ["Zr", "2a", 0.25, 0.25, 0.9347]], "relaxed_in": "r²SCAN", "before_relaxation": {"source": "a calculated one from the Alexandria database", "space_group": "Pmmn", "origin_choice": 2, "cell": {"a": 3.474, "b": 4.367, "c": 10.386}, "sites": [["Y", "2a", 0.25, 0.25, 0.2456], ["Mg", "2a", 0.25, 0.25, 0.5766], ["Zr", "2a", 0.25, 0.25, 0.933]]}}, "values": {"formation_energy_eV_per_atom": 0.026, "energy_above_hull_meV_per_atom": 101, "cohesive_energy_eV_per_atom": 3.81, "band_gap_eV": 0.0, "states_at_fermi_level_per_eV_per_atom": 0.77, "unenhanced_sommerfeld_coefficient_mJ_per_K2_per_mol_of_atoms": 1.82, "density_g_per_cm3": 4.28, "volume_Å3_per_atom": 26.42, "magnetic_order": "none", "dimensions_of_bonding": 3, "is_polar": false, "nearest_neighbours_Å": {"Zr–Zr": 3.1, "Mg–Mg": 3.2, "Y–Zr": 3.26}, "neighbours": {"Y": "5 Zr (1 at 3.26 and 4 at 3.36 Å), 5 Mg (4 at 3.36 and 1 at 3.45 Å) and 2 Y at 3.49 Å [cuboctahedron]", "Mg": "6 Mg (4 at 3.20 and 2 at 3.49 Å), 5 Y (4 at 3.36 and 1 at 3.45 Å) and 1 Zr at 3.76 Å [cuboctahedron]", "Zr": "6 Zr (4 at 3.10 and 2 at 3.49 Å), 5 Y (1 at 3.26 and 4 at 3.36 Å) and 1 Mg at 3.76 Å [cuboctahedron]"}, "lowest_mixture_of_other_formulas": [{"formula": "YMg", "space_group": "Pm-3m", "share_of_atoms": 0.667, "formation_energy_eV_per_atom": -0.112, "structure_is_from": "the Materials Project"}, {"formula": "Zr", "share_of_atoms": 0.333}], "energy_above_that_mixture_meV_per_atom": 101}, "notes_on_the_results": {"notes": ["No lower state came from starting with parallel or opposed spins."]}, "run_times": {"relaxation_and_ground_state": ["The learned potential PET-MAD, first guess at the structure, which DFT may not use (6 atoms): 12 s on 4 vCPUs (AMD EPYC).", "r²SCAN single point, 15 runs: from 6 s (6 atoms, 192 k-points, light settings) to 27 s (12 atoms, 96 k-points, spin-polarised, light settings) on 4 vCPUs (AMD EPYC), summing to 3.5 min.", "r²SCAN single point, 4 runs (12 atoms, spin-polarised, light settings): from 9 s (100 k-points) to 15 s (108 k-points) on 16 vCPUs (AMD EPYC), summing to 47 s.", "r²SCAN relaxation (6 atoms, 252 k-points, 6 steps): 22 s on 4 vCPUs (AMD EPYC).", "r²SCAN single point with band energies (6 atoms, 270 k-points, bands at 264 k-points): 10 s on 16 vCPUs (AMD EPYC).", "Together these used 31 vCPU-minutes."]}}